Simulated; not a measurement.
{"formula": "CuIn3P2S2", "space_group": "P-4m2", "property": "quasiparticle band gap", "method": {"name": "G₀W₀ from HSE06 with the DFT code's correction for the incomplete basis, without phonons or spin–orbit coupling, but for the values that name the coupling", "program": "The DFT code, with the basis correction from", "known_error": "In our tests on 40 compounds of Cu, G₀W₀ from HSE06 with the basis correction and the self-energy's diagonal alone missed 27 measured band gaps by 0.2 eV on average (by 5% in the median) and by 0.9 at worst, and was too wide in 20 and too narrow in 7. It lay from 0.15 eV above to 0.96 eV above the 13 measured optical gaps, which excitons can lower, and differed from them by 14% in the median. Spin–orbit coupling was included in 1 of those tests."}, "notes": ["For the gap with spin–orbit coupling, each band edge is moved as the coupling moves it in r²SCAN."], "values": {"band_gap_eV": 1.19, "gap_type": "direct", "valence_top_at": "Γ", "conduction_bottom_at": "Γ", "least_direct_gap_eV": 1.19, "numerical_error_eV": 0.25, "quasiparticle_weight_at_valence_top": 0.74, "quasiparticle_weight_at_conduction_bottom": 0.8, "gap_between_the_same_states_in_HSE06_eV": 1.02, "gap_between_the_same_states_with_bare_exchange_eV": 7.9, "band_gap_with_spin_orbit_eV": 1.17, "least_direct_gap_with_spin_orbit_eV": 1.17}, "structure": {"cell": {"a": 4.082, "c": 11.261}, "sites": [["Cu", "1a", 0, 0, 0], ["In", "1d", 0, 0, 0.5], ["In", "2f", 0.5, 0.5, 0.2325], ["P", "2g", 0, 0.5, 0.3658], ["S", "2g", 0, 0.5, 0.8981]], "relaxed_in": "r²SCAN", "starting_structure": "a calculated one, made by putting other elements into a structure from the Materials Project or the Crystallography Open Database and relaxing it with the learned potential PET-OMat"}, "ground_state": {"method": "r²SCAN", "program": "dft", "energy_above_hull_meV_per_atom": 15, "band_gap_eV": 0.29, "magnetic_order": "none"}, "notes_on_the_results": {"notes": ["On 72 k-points, with the screening and the empty bands cut off at 100 eV, G₀W₀'s gap is an unconverged 0.79 eV between the final edge states. Extrapolating the mesh, from 36 and 72 points, changes that by +0.03 eV. The DFT code's own correction for the incomplete basis, taken from two further runs on that finer mesh, one without it and one with it and with the program's own choice of bands and screening cutoff, changes it by +0.37 eV. The numerical error is about ±0.25 eV, mostly from the basis. The basis's share of that error isn't measured for this crystal, but is taken as 40% of the correction, and at least 0.25 eV.", "The compact d levels of Cu converge very slowly with the basis in GW, so where they form a band edge, the gap rests on the DFT code's correction for that basis, and may be off by a few tenths of an eV.", "With the coupling, r²SCAN's least direct gap is 0.28 eV. Its bands are taken not to be inverted, since the states on the gap's two sides don't exchange their weights on the elements.", "As is usual, this G₀W₀ takes only the self-energy's diagonal, and linearises the quasiparticle equation. The weights Z are from the runs without the basis correction.", "The DFT code gives the quasiparticle levels and their correction for the basis, and our own scripts extrapolate them in k-points and interpolate them onto a denser mesh of k-points."]}, "run_times": {"this_property": ["G₀W₀@HSE06 quasiparticle energies with their ground state (8 atoms, 36 k-points, 466 bands, 100 eV screening cutoff): 2.8 min on 4 vCPUs (Intel Xeon).", "G₀W₀@HSE06 quasiparticle energies with their ground state (8 atoms, 72 k-points, 466 bands, 100 eV screening cutoff): 87 s on 16 vCPUs (Intel Xeon).", "r²SCAN single point with band energies, 3 runs (8 atoms): from 11 s (100 k-points, bands at 9 k-points) to 16 s (128 k-points, bands at 15 k-points) on 4 vCPUs (Intel Xeon), summing to 39 s.", "G₀W₀@HSE06 quasiparticle energies without the basis correction, with their ground state (8 atoms, 72 k-points, 466 bands, 100 eV screening cutoff): 3.3 min on 4 vCPUs (Intel Xeon).", "G₀W₀@HSE06 quasiparticle energies with the basis correction, with their ground state (8 atoms, 72 k-points, 277 bands, 100 eV screening cutoff): 2.7 min on 4 vCPUs (Intel Xeon).", "r²SCAN+SOC single point with band energies (8 atoms, 100 k-points, with a search for the band edges over many further k-points): 16 s on 16 vCPUs (Intel Xeon).", "r²SCAN+SOC single point with band energies (8 atoms, 100 k-points, bands at 9 k-points): 43 s on 4 vCPUs (Intel Xeon).", "Together these used 68 vCPU-minutes."]}}